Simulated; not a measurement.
{"series": "On surfaces of Al₂O₃ that end in a halide, Zn(CH₃)₂ hands one CH₃ to a metal atom, and leaves with one of the surface's halogen atoms", "what_changes": "the face or the site", "about": "These values are gathered from the members' own records, and the series may have further members that aren't given here. A pair of members is compared in the methods that have both. The methods disagree on it if two put it in opposite orders, each by more than any stated margin, and it's otherwise too close to tell if one is within that margin. Signs are counted likewise. A percentage is null where the mean size is within the margin. Agreement between methods doesn't show that they're right.", "quantities": [{"quantity": "the barrier from the lowest earlier minimum on the surface to the saddle, in eV", "methods_and_checks": ["A model of a step in thermal atomic layer etching. Materials and reagents are varied systematically, so this pair needn't be a known or workable etch. A star marks what is bound to the surface. Each gas is the one written molecule, though some would condense or form dimers, as those of Al and Ga do strongly. Plane-wave PAW DFT on slabs in the DFT code, with no zero-point terms. A learned potential proposed the structures, r²SCAN+rVV10 converged them, and any other method is a single point on those. This sort missed our check against the temperatures at which chlorosilanes begin to exchange Cl for F on fluoride powders, which tests only an order. Over 14 cases, the path's highest point over the free reagent in r²SCAN+rVV10 put 16 of 22 like pairs (73%) in the measured order, where the mark was 75% and chance gives 50%. No other reagent or sort of surface was tested. Si(CH₃)₄, which doesn't react, lay above SiCl₄ on 5 of the 5 fluorides that have both values, where the mark was 5 of 6. No single step's measured barrier was found. RPBE has no dispersion term, so can put a state that dispersion binds, as it does a large adsorbed molecule, far too high. The methods' agreement is therefore also counted without it. A search with twice the effort and another seed led DFT to a highest saddle or a product over 0.1 eV lower in 8 of 28 repeated cases (by up to 1.19 eV), and to another sort of outcome in 3. On bare oxides alone, it found a lower one in 4 of 7. "], "members": [{"member": "amorphous Al₂O₃ with 7.2 F per nm²", "note": "F* + Zn(CH₃)₂ → CH₃* + ZnF(CH₃). Zn goes to a terminal F of the same Al atom. In r²SCAN+rVV10 this path's own products lie 0.9 eV above the saddle. It's on the prepared surface, which can rebuild to a lower form. Its own record lists a doubt.", "r²SCAN+rVV10": 0.45, "HSE06-D3(BJ)": 0.51, "rev-vdW-DF2": 0.54, "RPBE": 0.48, "ωB97M-V": 0.53}, {"member": "fluorinated α-Al₂O₃(0001), with 10.2 F per nm²", "note": "F* + Zn(CH₃)₂ → CH₃* + ZnF(CH₃). Zn goes to a terminal F of the same Al atom. In r²SCAN+rVV10 this path's own products lie 1.2 eV above the saddle. It's on the prepared surface, which can rebuild to a lower form. Its own record lists a doubt.", "r²SCAN+rVV10": 0.1, "HSE06-D3(BJ)": 0.1, "rev-vdW-DF2": 0.11, "RPBE": 0.18, "ωB97M-V": 0.09}, {"member": "fluorinated α-Al₂O₃(0001), with 15.3 F per nm²", "note": "F* + Zn(CH₃)₂ → CH₃* + ZnF(CH₃). Zn goes to a bridging F of the same Al atom. The path also pulls the metal atom from its site. In r²SCAN+rVV10 this path's own products lie 1.7 eV above the saddle. Its path ends far above the lowest product."}], "agreement": {"margin": 0.03, "all methods but RPBE": {"on_each_member's_sign": {"agree": 2, "disagree": 0}, "on_each_pair's_order": {"agree": 1, "disagree": 0}}, "all methods": {"on_each_member's_sign": {"agree": 2, "disagree": 0}, "on_each_pair's_order": {"agree": 1, "disagree": 0}}, "HSE06-D3(BJ) against r²SCAN+rVV10": {"on_each_member's_sign": {"agree": 2, "disagree": 0}, "on_each_pair's_order": {"agree": 1, "disagree": 0}, "mean_difference": 0.03, "mean_absolute_difference_as_percent_of_the_mean_size": 10.9, "mean_absolute_difference_in_changes_between_members_as_percent_of_their_mean_size": 17.1}, "rev-vdW-DF2 against r²SCAN+rVV10": {"on_each_member's_sign": {"agree": 2, "disagree": 0}, "on_each_pair's_order": {"agree": 1, "disagree": 0}, "mean_difference": 0.05, "mean_absolute_difference_as_percent_of_the_mean_size": 18.2, "mean_absolute_difference_in_changes_between_members_as_percent_of_their_mean_size": 22.9}, "ωB97M-V against r²SCAN+rVV10": {"on_each_member's_sign": {"agree": 2, "disagree": 0}, "on_each_pair's_order": {"agree": 1, "disagree": 0}, "mean_difference": 0.035, "mean_absolute_difference_as_percent_of_the_mean_size": 16.4, "mean_absolute_difference_in_changes_between_members_as_percent_of_their_mean_size": 25.7}, "RPBE against r²SCAN+rVV10": {"on_each_member's_sign": {"agree": 2, "disagree": 0}, "on_each_pair's_order": {"agree": 1, "disagree": 0}, "mean_difference": 0.055, "mean_absolute_difference_as_percent_of_the_mean_size": 20.0, "mean_absolute_difference_in_changes_between_members_as_percent_of_their_mean_size": 14.3}}}, {"quantity": "the largest rise on the whole way from the reactants to the products, any desorption included, in eV", "methods_and_checks": ["A model of a step in thermal atomic layer etching. Materials and reagents are varied systematically, so this pair needn't be a known or workable etch. A star marks what is bound to the surface. Each gas is the one written molecule, though some would condense or form dimers, as those of Al and Ga do strongly. Plane-wave PAW DFT on slabs in the DFT code, with no zero-point terms. A learned potential proposed the structures, r²SCAN+rVV10 converged them, and any other method is a single point on those. This sort missed our check against the temperatures at which chlorosilanes begin to exchange Cl for F on fluoride powders, which tests only an order. Over 14 cases, the path's highest point over the free reagent in r²SCAN+rVV10 put 16 of 22 like pairs (73%) in the measured order, where the mark was 75% and chance gives 50%. No other reagent or sort of surface was tested. Si(CH₃)₄, which doesn't react, lay above SiCl₄ on 5 of the 5 fluorides that have both values, where the mark was 5 of 6. No single step's measured barrier was found. RPBE has no dispersion term, so can put a state that dispersion binds, as it does a large adsorbed molecule, far too high. The methods' agreement is therefore also counted without it. A search with twice the effort and another seed led DFT to a highest saddle or a product over 0.1 eV lower in 8 of 28 repeated cases (by up to 1.19 eV), and to another sort of outcome in 3. On bare oxides alone, it found a lower one in 4 of 7. "], "members": [{"member": "amorphous Al₂O₃ with 7.2 F per nm²", "note": "F* + Zn(CH₃)₂ → CH₃* + ZnF(CH₃). Zn goes to a terminal F of the same Al atom. In r²SCAN+rVV10 this path's own products lie 0.9 eV above the saddle. It's on the prepared surface, which can rebuild to a lower form. In r²SCAN+rVV10 it is the leaving molecule's desorption (with any later settling of the surface), after the exchange, from the most strongly bound state that a separate search found, into which no path was calculated. Along the path alone it's 1.78 eV. Its own record lists a doubt.", "r²SCAN+rVV10": 1.93, "HSE06-D3(BJ)": 1.87, "rev-vdW-DF2": 1.56, "RPBE": 0.88, "ωB97M-V": 1.88}, {"member": "fluorinated α-Al₂O₃(0001), with 10.2 F per nm²", "note": "F* + Zn(CH₃)₂ → CH₃* + ZnF(CH₃). Zn goes to a terminal F of the same Al atom. In r²SCAN+rVV10 this path's own products lie 1.2 eV above the saddle. It's on the prepared surface, which can rebuild to a lower form. In r²SCAN+rVV10 it is the leaving molecule's desorption (with any later settling of the surface), after the exchange, from the most strongly bound state that a separate search found, into which no path was calculated. Along the path alone it's 1.25 eV. Its own record lists a doubt.", "r²SCAN+rVV10": 1.89, "HSE06-D3(BJ)": 1.79, "rev-vdW-DF2": 1.51, "RPBE": 0.84, "ωB97M-V": 1.85}, {"member": "fluorinated α-Al₂O₃(0001), with 15.3 F per nm²", "note": "F* + Zn(CH₃)₂ → CH₃* + ZnF(CH₃). Zn goes to a bridging F of the same Al atom. The path also pulls the metal atom from its site. In r²SCAN+rVV10 this path's own products lie 1.7 eV above the saddle. Its path ends far above the lowest product."}], "agreement": {"margin": 0.03, "all methods but RPBE": {"on_each_member's_sign": {"agree": 2, "disagree": 0}, "on_each_pair's_order": {"agree": 0, "disagree": 0, "too_close_to_tell": 1}}, "all methods": {"on_each_member's_sign": {"agree": 2, "disagree": 0}, "on_each_pair's_order": {"agree": 0, "disagree": 0, "too_close_to_tell": 1}}, "HSE06-D3(BJ) against r²SCAN+rVV10": {"on_each_member's_sign": {"agree": 2, "disagree": 0}, "on_each_pair's_order": {"agree": 1, "disagree": 0}, "mean_difference": -0.08, "mean_absolute_difference_as_percent_of_the_mean_size": 4.2, "mean_absolute_difference_in_changes_between_members_as_percent_of_their_mean_size": 100.0}, "rev-vdW-DF2 against r²SCAN+rVV10": {"on_each_member's_sign": {"agree": 2, "disagree": 0}, "on_each_pair's_order": {"agree": 1, "disagree": 0}, "mean_difference": -0.375, "mean_absolute_difference_as_percent_of_the_mean_size": 19.6, "mean_absolute_difference_in_changes_between_members_as_percent_of_their_mean_size": 25.0}, "ωB97M-V against r²SCAN+rVV10": {"on_each_member's_sign": {"agree": 2, "disagree": 0}, "on_each_pair's_order": {"agree": 0, "disagree": 0, "too_close_to_tell": 1}, "mean_difference": -0.045, "mean_absolute_difference_as_percent_of_the_mean_size": 2.4, "mean_absolute_difference_in_changes_between_members_as_percent_of_their_mean_size": 25.0}, "RPBE against r²SCAN+rVV10": {"on_each_member's_sign": {"agree": 2, "disagree": 0}, "on_each_pair's_order": {"agree": 1, "disagree": 0}, "mean_difference": -1.05, "mean_absolute_difference_as_percent_of_the_mean_size": 55.0, "mean_absolute_difference_in_changes_between_members_as_percent_of_their_mean_size": 0.0}}}, {"quantity": "the saddle's energy from the gas, in eV", "methods_and_checks": ["A model of a step in thermal atomic layer etching. Materials and reagents are varied systematically, so this pair needn't be a known or workable etch. A star marks what is bound to the surface. Each gas is the one written molecule, though some would condense or form dimers, as those of Al and Ga do strongly. Plane-wave PAW DFT on slabs in the DFT code, with no zero-point terms. A learned potential proposed the structures, r²SCAN+rVV10 converged them, and any other method is a single point on those. This sort missed our check against the temperatures at which chlorosilanes begin to exchange Cl for F on fluoride powders, which tests only an order. Over 14 cases, the path's highest point over the free reagent in r²SCAN+rVV10 put 16 of 22 like pairs (73%) in the measured order, where the mark was 75% and chance gives 50%. No other reagent or sort of surface was tested. Si(CH₃)₄, which doesn't react, lay above SiCl₄ on 5 of the 5 fluorides that have both values, where the mark was 5 of 6. No single step's measured barrier was found. RPBE has no dispersion term, so can put a state that dispersion binds, as it does a large adsorbed molecule, far too high. The methods' agreement is therefore also counted without it. A search with twice the effort and another seed led DFT to a highest saddle or a product over 0.1 eV lower in 8 of 28 repeated cases (by up to 1.19 eV), and to another sort of outcome in 3. On bare oxides alone, it found a lower one in 4 of 7. "], "members": [{"member": "amorphous Al₂O₃ with 7.2 F per nm²", "note": "F* + Zn(CH₃)₂ → CH₃* + ZnF(CH₃). Zn goes to a terminal F of the same Al atom. In r²SCAN+rVV10 this path's own products lie 0.9 eV above the saddle. It's on the prepared surface, which can rebuild to a lower form. Its own record lists a doubt.", "r²SCAN+rVV10": -0.18, "HSE06-D3(BJ)": -0.12, "rev-vdW-DF2": 0.1, "RPBE": 0.71, "ωB97M-V": -0.1}, {"member": "fluorinated α-Al₂O₃(0001), with 10.2 F per nm²", "note": "F* + Zn(CH₃)₂ → CH₃* + ZnF(CH₃). Zn goes to a terminal F of the same Al atom. In r²SCAN+rVV10 this path's own products lie 1.2 eV above the saddle. It's on the prepared surface, which can rebuild to a lower form. Its own record lists a doubt.", "r²SCAN+rVV10": -0.59, "HSE06-D3(BJ)": -0.57, "rev-vdW-DF2": -0.33, "RPBE": 0.4, "ωB97M-V": -0.55}, {"member": "fluorinated α-Al₂O₃(0001), with 15.3 F per nm²", "note": "F* + Zn(CH₃)₂ → CH₃* + ZnF(CH₃). Zn goes to a bridging F of the same Al atom. The path also pulls the metal atom from its site. In r²SCAN+rVV10 this path's own products lie 1.7 eV above the saddle. Its path ends far above the lowest product."}], "agreement": {"margin": 0.03, "all methods but RPBE": {"on_each_member's_sign": {"agree": 1, "disagree": 1}, "on_each_pair's_order": {"agree": 1, "disagree": 0}}, "all methods": {"on_each_member's_sign": {"agree": 0, "disagree": 2}, "on_each_pair's_order": {"agree": 1, "disagree": 0}}, "HSE06-D3(BJ) against r²SCAN+rVV10": {"on_each_member's_sign": {"agree": 2, "disagree": 0}, "on_each_pair's_order": {"agree": 1, "disagree": 0}, "mean_difference": 0.04, "mean_absolute_difference_as_percent_of_the_mean_size": 10.4, "mean_absolute_difference_in_changes_between_members_as_percent_of_their_mean_size": 9.8}, "rev-vdW-DF2 against r²SCAN+rVV10": {"on_each_member's_sign": {"agree": 1, "disagree": 1}, "on_each_pair's_order": {"agree": 1, "disagree": 0}, "mean_difference": 0.27, "mean_absolute_difference_as_percent_of_the_mean_size": 70.1, "mean_absolute_difference_in_changes_between_members_as_percent_of_their_mean_size": 4.9}, "ωB97M-V against r²SCAN+rVV10": {"on_each_member's_sign": {"agree": 2, "disagree": 0}, "on_each_pair's_order": {"agree": 1, "disagree": 0}, "mean_difference": 0.06, "mean_absolute_difference_as_percent_of_the_mean_size": 15.6, "mean_absolute_difference_in_changes_between_members_as_percent_of_their_mean_size": 9.8}, "RPBE against r²SCAN+rVV10": {"on_each_member's_sign": {"agree": 0, "disagree": 2}, "on_each_pair's_order": {"agree": 1, "disagree": 0}, "mean_difference": 0.94, "mean_absolute_difference_as_percent_of_the_mean_size": 244.2, "mean_absolute_difference_in_changes_between_members_as_percent_of_their_mean_size": 24.4}}}, {"quantity": "the adsorption energy, in eV", "methods_and_checks": ["A model of a step in thermal atomic layer etching. Materials and reagents are varied systematically, so this pair needn't be a known or workable etch. A star marks what is bound to the surface. Each gas is the one written molecule, though some would condense or form dimers, as those of Al and Ga do strongly. Plane-wave PAW DFT on slabs in the DFT code, with no zero-point terms. A learned potential proposed the structures, r²SCAN+rVV10 converged them, and any other method is a single point on those. This sort missed our check against the temperatures at which chlorosilanes begin to exchange Cl for F on fluoride powders, which tests only an order. Over 14 cases, the path's highest point over the free reagent in r²SCAN+rVV10 put 16 of 22 like pairs (73%) in the measured order, where the mark was 75% and chance gives 50%. No other reagent or sort of surface was tested. Si(CH₃)₄, which doesn't react, lay above SiCl₄ on 5 of the 5 fluorides that have both values, where the mark was 5 of 6. No single step's measured barrier was found. RPBE has no dispersion term, so can put a state that dispersion binds, as it does a large adsorbed molecule, far too high. The methods' agreement is therefore also counted without it. A search with twice the effort and another seed led DFT to a highest saddle or a product over 0.1 eV lower in 8 of 28 repeated cases (by up to 1.19 eV), and to another sort of outcome in 3. On bare oxides alone, it found a lower one in 4 of 7. "], "members": [{"member": "amorphous Al₂O₃ with 7.2 F per nm²", "note": "F* + Zn(CH₃)₂ → CH₃* + ZnF(CH₃). It's on the prepared surface, which can rebuild to a lower form. Its own record lists a doubt.", "r²SCAN+rVV10": -0.63, "HSE06-D3(BJ)": -0.63, "rev-vdW-DF2": -0.44, "RPBE": 0.23, "ωB97M-V": -0.63}, {"member": "fluorinated α-Al₂O₃(0001), with 10.2 F per nm²", "note": "F* + Zn(CH₃)₂ → CH₃* + ZnF(CH₃). It's on the prepared surface, which can rebuild to a lower form. Its own record lists a doubt.", "r²SCAN+rVV10": -0.69, "HSE06-D3(BJ)": -0.67, "rev-vdW-DF2": -0.44, "RPBE": 0.23, "ωB97M-V": -0.64}, {"member": "fluorinated α-Al₂O₃(0001), with 15.3 F per nm²", "note": "F* + Zn(CH₃)₂ → CH₃* + ZnF(CH₃). Its own record lists a doubt.", "r²SCAN+rVV10": -0.3, "HSE06-D3(BJ)": -0.37, "rev-vdW-DF2": -0.24, "RPBE": 0.17, "ωB97M-V": -0.3}], "agreement": {"margin": 0.03, "all methods but RPBE": {"on_each_member's_sign": {"agree": 3, "disagree": 0}, "on_each_pair's_order": {"agree": 2, "disagree": 0, "too_close_to_tell": 1}}, "all methods": {"on_each_member's_sign": {"agree": 0, "disagree": 3}, "on_each_pair's_order": {"agree": 0, "disagree": 2, "too_close_to_tell": 1}}, "HSE06-D3(BJ) against r²SCAN+rVV10": {"on_each_member's_sign": {"agree": 3, "disagree": 0}, "on_each_pair's_order": {"agree": 3, "disagree": 0}, "mean_difference": -0.0167, "mean_absolute_difference_as_percent_of_the_mean_size": 5.6, "mean_absolute_difference_in_changes_between_members_as_percent_of_their_mean_size": 23.1}, "rev-vdW-DF2 against r²SCAN+rVV10": {"on_each_member's_sign": {"agree": 3, "disagree": 0}, "on_each_pair's_order": {"agree": 2, "disagree": 0, "too_close_to_tell": 1}, "mean_difference": 0.167, "mean_absolute_difference_as_percent_of_the_mean_size": 30.9, "mean_absolute_difference_in_changes_between_members_as_percent_of_their_mean_size": 48.7}, "ωB97M-V against r²SCAN+rVV10": {"on_each_member's_sign": {"agree": 3, "disagree": 0}, "on_each_pair's_order": {"agree": 2, "disagree": 0, "too_close_to_tell": 1}, "mean_difference": 0.0167, "mean_absolute_difference_as_percent_of_the_mean_size": 3.1, "mean_absolute_difference_in_changes_between_members_as_percent_of_their_mean_size": 12.8}, "RPBE against r²SCAN+rVV10": {"on_each_member's_sign": {"agree": 0, "disagree": 3}, "on_each_pair's_order": {"agree": 0, "disagree": 2, "too_close_to_tell": 1}, "mean_difference": 0.75, "mean_absolute_difference_as_percent_of_the_mean_size": 138.9, "mean_absolute_difference_in_changes_between_members_as_percent_of_their_mean_size": 115.4}}}, {"quantity": "the reaction energy, in eV", "methods_and_checks": ["A model of a step in thermal atomic layer etching. Materials and reagents are varied systematically, so this pair needn't be a known or workable etch. A star marks what is bound to the surface. Each gas is the one written molecule, though some would condense or form dimers, as those of Al and Ga do strongly. Plane-wave PAW DFT on slabs in the DFT code, with no zero-point terms. A learned potential proposed the structures, r²SCAN+rVV10 converged them, and any other method is a single point on those. This sort missed our check against the temperatures at which chlorosilanes begin to exchange Cl for F on fluoride powders, which tests only an order. Over 14 cases, the path's highest point over the free reagent in r²SCAN+rVV10 put 16 of 22 like pairs (73%) in the measured order, where the mark was 75% and chance gives 50%. No other reagent or sort of surface was tested. Si(CH₃)₄, which doesn't react, lay above SiCl₄ on 5 of the 5 fluorides that have both values, where the mark was 5 of 6. No single step's measured barrier was found. RPBE has no dispersion term, so can put a state that dispersion binds, as it does a large adsorbed molecule, far too high. The methods' agreement is therefore also counted without it. A search with twice the effort and another seed led DFT to a highest saddle or a product over 0.1 eV lower in 8 of 28 repeated cases (by up to 1.19 eV), and to another sort of outcome in 3. On bare oxides alone, it found a lower one in 4 of 7. "], "members": [{"member": "amorphous Al₂O₃ with 7.2 F per nm²", "note": "F* + Zn(CH₃)₂ → CH₃* + ZnF(CH₃). It's on the prepared surface, which can rebuild to a lower form. The surface after is in the lowest form that was found with the ligand on that atom, and not the path's own. In that form the metal atom has moved by 2.9 Å, and the value includes that. Its own record lists a doubt.", "r²SCAN+rVV10": 0.65, "rev-vdW-DF2": 0.42, "RPBE": 0.25, "HSE06-D3(BJ)": 0.63, "ωB97M-V": 0.52}, {"member": "fluorinated α-Al₂O₃(0001), with 10.2 F per nm²", "note": "F* + Zn(CH₃)₂ → CH₃* + ZnF(CH₃). It's on the prepared surface, which can rebuild to a lower form. Its own record lists a doubt.", "r²SCAN+rVV10": 0.56, "HSE06-D3(BJ)": 0.5, "rev-vdW-DF2": 0.49, "RPBE": 0.54, "ωB97M-V": 0.53}, {"member": "fluorinated α-Al₂O₃(0001), with 15.3 F per nm²", "note": "F* + Zn(CH₃)₂ → CH₃* + ZnF(CH₃). The surface after is in the lowest form that was found with the ligand on that atom, and not the path's own. Its own record lists a doubt.", "r²SCAN+rVV10": 1.84, "rev-vdW-DF2": 1.73, "RPBE": 1.91, "HSE06-D3(BJ)": 1.72, "ωB97M-V": 1.8}], "agreement": {"margin": 0.03, "all methods but RPBE": {"on_each_member's_sign": {"agree": 3, "disagree": 0}, "on_each_pair's_order": {"agree": 2, "disagree": 1}}, "all methods": {"on_each_member's_sign": {"agree": 3, "disagree": 0}, "on_each_pair's_order": {"agree": 2, "disagree": 1}}, "rev-vdW-DF2 against r²SCAN+rVV10": {"on_each_member's_sign": {"agree": 3, "disagree": 0}, "on_each_pair's_order": {"agree": 2, "disagree": 1}, "mean_difference": -0.137, "mean_absolute_difference_as_percent_of_the_mean_size": 13.4, "mean_absolute_difference_in_changes_between_members_as_percent_of_their_mean_size": 12.5}, "HSE06-D3(BJ) against r²SCAN+rVV10": {"on_each_member's_sign": {"agree": 3, "disagree": 0}, "on_each_pair's_order": {"agree": 3, "disagree": 0}, "mean_difference": -0.0667, "mean_absolute_difference_as_percent_of_the_mean_size": 6.6, "mean_absolute_difference_in_changes_between_members_as_percent_of_their_mean_size": 7.8}, "ωB97M-V against r²SCAN+rVV10": {"on_each_member's_sign": {"agree": 3, "disagree": 0}, "on_each_pair's_order": {"agree": 2, "disagree": 0, "too_close_to_tell": 1}, "mean_difference": -0.0667, "mean_absolute_difference_as_percent_of_the_mean_size": 6.6, "mean_absolute_difference_in_changes_between_members_as_percent_of_their_mean_size": 7.8}, "RPBE against r²SCAN+rVV10": {"on_each_member's_sign": {"agree": 3, "disagree": 0}, "on_each_pair's_order": {"agree": 2, "disagree": 1}, "mean_difference": -0.117, "mean_absolute_difference_as_percent_of_the_mean_size": 16.1, "mean_absolute_difference_in_changes_between_members_as_percent_of_their_mean_size": 36.7}}}]}